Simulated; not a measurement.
{"formula": "YPdSb", "space_group": "P6_3mc", "property": "band gap", "method": {"name": "HSE06, without phonons or spin–orbit coupling, but for the values that name the coupling", "program": "dft", "known_error": "In our tests HSE06 closed several narrow gaps, of up to 0.3 eV, and an optical one of 0.75 eV. A zero can also be false where the real crystal has a lower symmetry."}, "values": {"band_gap_eV": 0.0, "band_gap_with_spin_orbit_eV": 0.0}, "structure": {"cell": {"a": 4.575, "c": 7.451}, "sites": [["Y", "2a", 0, 0, 0], ["Pd", "2b", "1/3", "2/3", 0.1654], ["Sb", "2b", "1/3", "2/3", 0.7735]], "relaxed_in": "r²SCAN", "starting_structure": "a calculated one from the Alexandria database"}, "ground_state": {"method": "r²SCAN", "program": "dft", "energy_above_hull_meV_per_atom": 56, "band_gap_eV": 0.0, "band_gap_with_spin_orbit_eV": 0.0, "magnetic_order": "none"}, "notes_on_the_results": {"notes": ["The valence and conduction bands overlap, by at least 0.36 eV.", "When HSE06 is made self-consistent with spin–orbit coupling, any gap is still under 0.05 eV.", "The remaining notes are on the crystal's structure and ground state.", "The crystal lies 56 meV per atom above another structure of this formula, one from the Materials Project in space group F-43m."]}, "run_times": {"this_property": ["HSE06 single point with band energies (6 atoms, 144 k-points, bands at 3 k-points): 28 s on 16 vCPUs (Intel Xeon).", "HSE06+SOC single point with band energies (6 atoms, 144 k-points, bands at 2 k-points): 3.2 min on 16 vCPUs (Intel Xeon).", "Together these used 59 vCPU-minutes."]}}